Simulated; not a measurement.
{"film": "amorphous In–Ga–Zn oxide (In:Ga:Zn = 2:1:2)", "defect": "an oxygen vacancy", "method": "Plane-wave PAW DFT in VASP 6.6.1, with the potentials In_d, Ga_d_GW, Zn, O and H, at 450 eV, in a periodic amorphous cell of about 72 metal atoms, made self-consistent at the one k-point (¼, ¼, ¼). Each run begins with a rough one in PBEsol, which in a charged cell gives a BRMIX warning, as it starts from neutral atoms. Every run is a single point at a structure that r²SCAN relaxed in our DFT code, in a cell that a learned potential had quenched. A defect's structure is a minimum from a search about one site. It needn't be the lowest there, nor its charge the stable one. The cell has one defect for about 100 O, and a uniform background cancels any charge. Its O are matched to the perfect film's by the least movement, which also names any vacant site, and a distance from the defect is from the nearest of that site and its H. The O K edge is the absorption of X-rays by one O's 1s electron, in the dipole approximation, as the mean of three polarisations. The cell is made self-consistent, without spin, with a whole 1s electron or half of one taken from that O and from the cell, in the meta-GGA r²SCAN or LAK. With that density held, the empty levels are found at four special k-points. A line's energy is its level, plus the cost in total energy of the whole hole in the same functional, plus one constant for each method, which puts crystalline ZnO's highest peak at 537.6 eV, the median of seven published spectra, which span 1.1 eV. Lines are Gaussians, 1 eV wide at half height, and there are no vibrations or excitations of a second electron. Everything is for 528 to 548 eV. The edge is where the cross-section first reaches 0.25 Mb, the mean energy is weighted by it, and a peak is a maximum that stands out by 3% of the highest. An initial-state shift is the depth of r²SCAN's 1s level with no hole, less the mean in the perfect cell. For that, the levels of the half of the atoms that lie furthest from the defect are aligned with the perfect cell's. The O is the hydroxyl's, or at a vacancy the one within 4 Å whose level the vacancy changes most, up or down. It's compared with the O at the same site of the perfect film. A film's spectrum would be the mean over all its O. The initial-state shifts aren't corrected for the charged defect's periodic images or background. In, Ga and Zn count as bonded to O within 2.65, 2.35 and 2.5 Å, and to H within 2.45, 2.2 and 2.25, and H to O within 1.3.", "film's_making": "The film is modelled by 7 cubic, periodic and stoichiometric cells of 161 atoms, with no surface and no hydrogen of their own. A learned potential cooled each from a melt, at 10 K/ps from 1,900 to 700 K, at no pressure. 1 more of this film's cells was dropped for beginning to crystallise. r²SCAN relaxed the cells to zero pressure, though a cube keeps a shear stress of about 1 GPa, and aged them: it put a vacancy (neutral, and +2) or a proton at each O, or a hydride beside each metal atom, relaxed, undid that and relaxed again, and kept any form that was over 0.04 eV lower with no O–O or metal–metal bond. A wider search can still find lower ones. A sputtered or ALD film isn't made so, and its structure may differ.", "known_errors": "At three sites in r²SCAN with a whole hole, a 3×3×3 mesh in place of the four k-points changed the cross-section by 1% on average, and moved the edge and peaks by at most 0.1 eV, though a faint peak can come or go. No larger cell was tried, and no second code has repeated a spectrum.", "lab_check": "Six measured peaks of crystalline β-Ga₂O₃, In₂O₃ and Mg(OH)₂ were compared with our nearest ones. On the scale that we had fixed beforehand, from the highest peaks of ZnO and MgO, r²SCAN's with a whole hole were 1.0 eV off on average, or 30% of the peaks' spacing, which misses our bar of 15%. That matched different peaks of MgO, so after seeing the spectra we set the scale here on ZnO alone. On it the miss is 0.5 eV (15%) with a whole hole in either functional, which is no fresh test. Half a hole does as well on the oxides, but gives no separate first peak in the hydroxide. The heights weren't checked, and we found no measured spectrum of a film like these or of a defect.", "series": "O K edges: oxygen vacancies in amorphous In–Ga–Zn oxide (In:Ga:Zn = 2:1:2)", "cell": {"name": "cell 4, site 146", "atoms_with_no_defect": "In28 Ga14 Zn28 O91", "side_Å": 12.72, "film's_density_g/cm³": 6.03}, "charge": "+2", "metals_about_the_vacant_site_in_the_perfect_film": "In3", "atoms_within_4_Å_of_the_defect_or_described_below,_by_their_numbers_in_this_cell,_xyz_in_Å": "the vacant site: 0.00 0.00 0.00; In 3: -0.92 1.86 -0.62; O 157: 0.16 2.16 1.20; O 99: 0.96 -1.44 1.99; O 77: -1.69 0.49 -2.04; O 138: 0.74 2.04 -1.90; In 2: 0.41 0.57 2.81; In 23: -1.83 -1.71 -1.69; Zn 65: 2.47 -1.71 0.90; O 100: -2.81 1.55 0.43; O 78: 0.04 -2.62 -2.02; O 115: -3.11 -1.16 -0.12; O 114: -1.47 -0.19 3.10; O 122: 2.37 1.17 2.34; Ga 33: 1.81 1.01 -2.98; O 155: -1.40 -3.35 0.32; Ga 40: 2.01 2.72 1.40; Zn 43: -3.54 0.52 -1.01; O 116: 3.27 0.27 -2.17; In 4: -0.17 -3.47 1.97; O 113: 3.05 -2.49 -0.70; In 0: -3.20 0.58 2.33", "about_this_form": ["The perfect film here is a lower form of the cell, to which the search for this defect led."], "O": "atom 157", "is": "the most changed O within 4 Å", "neighbours_(and_how_many_O_each_metal_has)": "Ga at 1.95 Å (4 O), Zn at 2.09 Å (4 O), In at 2.13 Å (5 O), In at 2.28 Å (6 O)", "from_the_defect_Å": 2.47, "in_the_perfect_film": "Ga at 1.90 Å (4 O), Zn at 1.99 Å (4 O), In at 2.23 Å (6 O), In at 2.27 Å (5 O)", "moved_from_there_Å": 0.34, "initial-state_shift_in_r²SCAN_eV": 0.59, "of_which_the_change_from_the_perfect_film_eV": 0.5, "absorption_in_the_perfect_film": {"cross-section_in_Mb_at_every_0.5_eV_from_528_eV": {"r²SCAN, whole hole": "0.00 0.00 0.00 0.00 0.00 0.00 0.02 0.06 0.16 0.32 0.50 0.68 0.85 0.99 0.98 0.90 0.87 0.86 0.98 1.11 1.11 0.92 0.73 0.68 0.60 0.51 0.46 0.45 0.43 0.37 0.27 0.23 0.24 0.23 0.22 0.25 0.27 0.29 0.30 0.30 0.30", "r²SCAN, half a hole": "0.00 0.00 0.00 0.00 0.01 0.02 0.05 0.11 0.21 0.34 0.49 0.63 0.74 0.83 0.89 0.91 0.87 0.91 1.10 1.36 1.37 1.15 1.05 0.98 0.83 0.72 0.68 0.67 0.59 0.43 0.34 0.32 0.29 0.27 0.29 0.30 0.32 0.33 0.33 0.33 0.33", "LAK, whole hole": "0.00 0.00 0.00 0.00 0.00 0.01 0.02 0.07 0.16 0.31 0.48 0.66 0.83 0.95 0.95 0.89 0.86 0.86 0.96 1.06 1.06 0.88 0.70 0.64 0.58 0.49 0.44 0.44 0.42 0.37 0.28 0.23 0.23 0.22 0.22 0.24 0.26 0.28 0.30 0.30 0.30"}, "peaks_in_eV_(and_Mb)": {"r²SCAN, whole hole": "534.7 (1.01), 537.8 (1.13)", "r²SCAN, half a hole": "535.4 (0.91), 537.7 (1.42)", "LAK, whole hole": "534.7 (0.97), 537.8 (1.08)"}, "edge_eV": {"r²SCAN, whole hole": 532.31, "r²SCAN, half a hole": 532.18, "LAK, whole hole": 532.3}, "mean_energy_eV": {"r²SCAN, whole hole": 538.34, "r²SCAN, half a hole": 538.68, "LAK, whole hole": 538.35}}, "absorption_with_the_defect": {"cross-section_in_Mb_at_every_0.5_eV_from_528_eV": {"r²SCAN, whole hole": "0.00 0.00 0.00 0.00 0.00 0.01 0.03 0.10 0.23 0.39 0.57 0.77 0.94 1.07 1.07 0.98 0.94 0.89 0.87 0.98 1.02 0.86 0.62 0.49 0.44 0.41 0.40 0.40 0.39 0.35 0.30 0.24 0.23 0.25 0.27 0.30 0.32 0.32 0.32 0.33 0.32", "r²SCAN, half a hole": "0.00 0.00 0.00 0.00 0.00 0.02 0.06 0.15 0.27 0.40 0.56 0.71 0.80 0.91 1.03 1.11 1.11 1.02 1.06 1.23 1.32 1.10 0.87 0.75 0.64 0.57 0.56 0.58 0.54 0.45 0.33 0.29 0.29 0.29 0.32 0.35 0.36 0.36 0.37 0.37 0.35", "LAK, whole hole": "0.00 0.00 0.00 0.00 0.00 0.01 0.05 0.13 0.26 0.40 0.57 0.75 0.91 1.02 1.01 0.96 0.94 0.88 0.86 0.94 0.93 0.81 0.60 0.47 0.42 0.40 0.39 0.39 0.38 0.35 0.30 0.25 0.23 0.26 0.27 0.29 0.30 0.31 0.32 0.32 0.31"}, "peaks_in_eV_(and_Mb)": {"r²SCAN, whole hole": "534.7 (1.09), 537.8 (1.04)", "r²SCAN, half a hole": "535.7 (1.12), 537.9 (1.32)", "LAK, whole hole": "534.7 (1.03), 537.7 (0.95)"}, "edge_eV": {"r²SCAN, whole hole": 532.07, "r²SCAN, half a hole": 531.92, "LAK, whole hole": 531.97}, "mean_energy_eV": {"r²SCAN, whole hole": 538.22, "r²SCAN, half a hole": 538.5, "LAK, whole hole": 538.19}}, "change_from_the_perfect_film_eV": {"edge": {"r²SCAN, whole hole": -0.24, "r²SCAN, half a hole": -0.26, "LAK, whole hole": -0.33}, "mean energy": {"r²SCAN, whole hole": -0.12, "r²SCAN, half a hole": -0.18, "LAK, whole hole": -0.16}}, "run_times": ["r²SCAN ground state, with core levels and field gradients, in VASP, 2 runs (160 to 161 atoms): 597 to 701 s each on 16 vCPUs (AMD EPYC).", "r²SCAN single point with a core hole, and its absorption at that density, in VASP, 2 runs (160 to 161 atoms): 1,955 to 2,611 s each on 16 vCPUs (Intel Xeon).", "r²SCAN single point with half a core hole, and its absorption at that density, in VASP, 2 runs (160 to 161 atoms): 1,954 to 2,308 s each on 16 vCPUs (AMD EPYC).", "LAK single point with a core hole, and its absorption at that density, in VASP, 2 runs (160 to 161 atoms): 2,642 to 2,815 s each on 16 vCPUs (Intel Xeon).", "LAK ground state, with core levels and field gradients, in VASP, 2 runs (160 to 161 atoms): 728 s each on 16 vCPUs (Intel Xeon)."]}